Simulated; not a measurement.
{"formula": "CaLa2O2", "space_group": "I4/mmm", "property": "magnetic ground state among collinear orders", "method": {"name": "r²SCAN+rVV10", "program": "dft", "known_error": "On oxides and halides that come out as metals without a U in our tests, it told rightly whether a magnet has a net moment or is an antiferromagnet in 25 of 44, and gave moments to 32 of 38 that have no magnetic order. Its competing phases and elements may have used one too. Put on one zero, their energies agreed within 0.13 meV per atom in nine of ten, but about one magnetic run in fifty ended in another state."}, "notes": ["The moments are spins alone, and a site's is that within a sphere whose radius is about 0.4 of its atom's shortest bond.", "Without a U, r²SCAN+rVV10 can turn an insulating oxide or halide with moments into a metal.", "r²SCAN+rVV10 can give a metal moments that are too large, or that the real one lacks, and can choose the wrong order."], "caution": "Some of these results are doubtful; see the notes after them.", "structure": {"cell": {"a": 4.146, "c": 17.468}, "sites": [["Ca", "2a", 0, 0, 0], ["La", "4e", 0, 0, 0.3165], ["O", "4d", 0, 0.5, 0.25]], "relaxed_in": "r²SCAN+rVV10", "starting_structure": "a calculated one from the Alexandria database"}, "values": {"magnetic_order": "ferromagnetic", "kind_of_order_is_decided_in_this_method": true, "net_moment_μB_per_formula_unit": 1.15, "magnetisation_T": 0.089, "site_moments_μB": {"Ca": 0.16, "La": 0.05}, "spin_polarisation_at_fermi_level_percent": -1, "list_of_orders": [{"order": "parallel spins", "energy_meV_per_magnetic_atom": 0}, {"order": "spins opposed in half of the Ca–Ca pairs at 4.15 Å and half at 9.21 Å", "energy_meV_per_magnetic_atom": 2.3}, {"order": "spins opposed in all of the Ca–Ca pairs at 4.15 Å and half at 9.21 Å", "energy_meV_per_magnetic_atom": 4.1}, {"order": "spins opposed in none of the Ca–Ca pairs at 4.15 Å and all at 9.21 Å", "energy_meV_per_magnetic_atom": 7.6}]}, "ground_state": {"method": "r²SCAN+rVV10", "program": "dft", "energy_above_hull_meV_per_atom": 123}, "notes_on_the_results": {"notes": ["By their coarse meshes of k-points, the list's energies can be several meV off.", "The polarisation is averaged over about 0.1 eV, and is negative since it favours the minority spin.", "This is the lowest state found from five collinear starts. The list's distances and energies, per Ca, are from rougher runs with fewer k-points, on the structure relaxed from parallel spins. With the two compared states relaxed and with the full k-points, the best other state lies 4.5 meV per Ca higher. Most of the moment lies outside the spheres of the atoms that count as magnetic, so these energies aren't couplings between those atoms' spins. The list leaves out the state without moments, which lies at +92."]}}